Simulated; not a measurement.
{"formula": "Fe6AlSn", "space_group": "P4/mmm", "property": "plasma frequency and Fermi velocity", "method": {"name": "r²SCAN", "program": "The DFT code and BoltzTraP2 26.3.1", "known_error": "In our tests on 28 metals, its plasma frequencies missed the measured ones by 13% in the median and were mostly too high, most of all in the magnets Fe and FeSn, at 1.7 and 2.6 times the measured."}, "notes": ["BoltzTraP2 interpolated the bands from 450 irreducible k-points. The sums over the Fermi surface are at 300 K, without spin–orbit coupling. The plasma frequency is Drude's, unscreened. All electrons are taken to have one mean free path λ, which isn't calculated. Correlations that make electrons heavier are left out.", "These are the figures of the magnetic order that is given, and can change much with that order.", "The remaining notes are on the crystal's structure and ground state.", "r²SCAN puts the magnetic metals Cr, Fe and Co too low in energy beside many of their compounds, so one that has been made can seem unstable, most of all where that element is among its competing phases. r²SCAN puts grey tin, the reference for Sn, about 0.1 eV per atom too far below white tin, the metal (against the real difference in Mehl et al., arXiv:2010.07168). So a metal's formation energy can be about 0.1 eV too high for each Sn atom, as our fit to measured intermetallics also finds, with a wide scatter. That changes its energy above the hull only where elemental Sn is a competing phase.", "r²SCAN can give a metal moments that are too large, or that the real one lacks, and can choose the wrong order."], "caution": "The crystal's structure or ground state is in some doubt; see the notes after the results.", "structure": {"cell": {"a": 3.92, "c": 6.76}, "sites": [["Fe", "1a", 0, 0, 0], ["Fe", "1d", 0.5, 0.5, 0.5], ["Fe", "4i", 0, 0.5, 0.2638], ["Al", "1b", 0, 0, 0.5], ["Sn", "1c", 0.5, 0.5, 0]], "relaxed_in": "r²SCAN", "starting_structure": "a calculated one from the Open Quantum Materials Database"}, "values": {"plasma_frequency_eV": 5.74, "rms_fermi_velocity_1e5_m_per_s": 5.78, "resistivity_times_mean_free_path_1e-16_ohm_m2": 10.9, "lowest_plasma_frequency_eV": 5.49, "highest_plasma_frequency_eV": 5.86, "resistivity_times_mean_free_path_along_best_axis_1e-16_ohm_m2": 9.88, "resistivity_times_mean_free_path_along_worst_axis_1e-16_ohm_m2": 13.8, "spin_polarisation_of_current_percent": 78}, "ground_state": {"method": "r²SCAN", "program": "dft", "energy_above_hull_meV_per_atom": 86, "magnetic_order": "ferromagnetic"}, "notes_on_the_results": {"notes": ["The plasma frequency is 5.86 eV in the ab plane and 5.49 along c, with a root mean square of 5.74.", "The resistivity times λ is 9.88 × 10⁻¹⁶ Ω m² in the ab plane and 13.8 along c, with a harmonic mean of 10.9.", "The mean plasma frequency is 5.41 eV for the majority spin and 1.91 eV for the minority spin, which add in squares. In these sums the two spins have 0.17 and 0.32 states per eV and atom, with root-mean-square velocities of 9.39 and 2.36 × 10⁵ m/s. With one relaxation time, the current's spin polarisation is 78%, in favour of the majority spin.", "The remaining notes are on the crystal's structure and ground state.", "The crystal's relaxation moved far from the starting structure."]}, "run_times": {"this_property": ["r²SCAN single point with band energies, 5 runs (8 atoms, 810 k-points, spin-polarised): from 10 s (bands at 84 k-points) to 22 s (bands at 320 k-points) on 16 vCPUs (AMD EPYC), summing to 82 s.", "BoltzTraP2, band interpolation and Boltzmann transport, 3 runs (8 atoms): from 26 s (12 bands, 192 irreducible k-points) to 31 s (12 bands, 450 irreducible k-points) on 4 vCPUs (Intel Xeon), summing to 85 s.", "Together these used 28 vCPU-minutes."]}}